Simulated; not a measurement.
{"formula": "CeSiO4", "space_group": "I4_1/amd", "property": "phonon spectrum", "method": {"name": "harmonic phonons by finite displacements in r²SCAN", "program": "The DFT code for the forces and phonopy 4.13 for the interpolation, with our own scripts for the force constants and sums", "known_error": "In our tests of r²SCAN on insulators without moments, the highest optical frequency at Γ, without any longitudinal shift, was typically 1.3% from the measured one (91 crystals) and the entropy at 298 K 1.2% (62), with nine in ten within about 6 and 4%, but one soft polar mode was 30% too low."}, "notes": ["The force constants are from frozen waves at 4 distinct wavevectors, on a superlattice that is at least 11 Å across.", "The LO–TO splitting is from Born charges and ε∞ found by perturbation theory with r²SCAN.", "The optical frequencies at Γ are without the shift of the longitudinal modes.", "The sums over the modes are given whether or not the crystal survives to each temperature, and leave out anharmonicity and thermal expansion.", "An instability between the calculated wavevectors could be missed, as could a weak one to a uniform strain.", "The Debye temperature is that of a Debye spectrum with the same mean frequency, and can lie far from the usual one, which rests on the sound waves.", "The dispersion's lines are in the reciprocal axes of the conventional cell, and run from Γ up to the wave that doubles the primitive cell. A point with * is interpolated, which is least sure for the lowest branches, and can make a real mode imaginary. At ζ = 0 the longitudinal modes have their shift for that direction.", "Wavevectors q are in the reciprocal axes of the conventional cell.", "The remaining notes are on the crystal's structure and ground state.", "The gap in r²SCAN is typically 20 to 30% too narrow, by our tests."], "structure": {"origin_choice": 2, "cell": {"a": 6.996, "c": 6.234}, "sites": [["Ce", "4a", 0, 0.75, 0.125], ["Si", "4b", 0, 0.25, 0.375], ["O", "16h", 0, 0.0712, 0.2066]], "relaxed_in": "r²SCAN", "starting_structure": "a measured one from the Crystallography Open Database"}, "values": {"has_imaginary_modes": false, "highest_frequency_cm-1": 1019, "optical_frequencies_at_gamma_cm-1": [117, 140, 148, 148, 187, 187, 189, 189, 209, 251, 263, 263, 270, 299, 299, 305, 358, 403, 420, 420, 498, 498, 518, 535, 567, 824, 824, 853, 853, 877, 887, 908, 920], "highest_longitudinal_frequency_at_gamma_cm-1": 1018, "frequencies_at_zone_boundary_cm-1": {"q = (0, 0, 1)": [58, 58, 120, 120, 170, 170, 193, 193, 205, 205, 210, 210, 265, 265, 268, 268, 282, 282, 289, 289, 416, 416, 473, 473, 510, 510, 562, 562, 822, 822, 860, 860, 872, 872, 973, 973], "q = (1/2, 0, 1/2)": [80, 120, 130, 132, 146, 164, 165, 191, 197, 212, 217, 223, 248, 260, 282, 282, 305, 307, 325, 328, 416, 433, 446, 457, 466, 487, 568, 606, 828, 850, 854, 856, 871, 885, 914, 1002], "q = (1/2, 1/2, 0)": [99, 99, 134, 134, 166, 166, 175, 175, 198, 198, 215, 215, 264, 264, 285, 285, 291, 291, 308, 308, 452, 452, 468, 468, 483, 483, 558, 558, 834, 834, 867, 867, 920, 920, 925, 925]}, "dispersion_cm-1": {"(ζ, 0, 0)": {"ζ = 0": [0, 0, 0, 117, 140, 148, 148, 187, 187, 189, 209, 251, 263, 263, 270, 273, 299, 305, 353, 358, 403, 420, 441, 498, 498, 518, 535, 567, 824, 853, 853, 877, 887, 908, 920, 952], "ζ = 1/2*": [47, 81, 122, 148, 152, 152, 168, 190, 197, 200, 203, 245, 252, 258, 262, 284, 289, 291, 302, 330, 422, 447, 449, 480, 498, 506, 551, 567, 822, 850, 855, 874, 874, 901, 939, 962], "ζ = 1": [58, 58, 120, 120, 170, 170, 193, 193, 205, 205, 210, 210, 265, 265, 268, 268, 282, 282, 289, 289, 416, 416, 473, 473, 510, 510, 562, 562, 822, 822, 860, 860, 872, 872, 973, 973]}, "(ζ, ζ, 0)": {"ζ = 0": [0, 0, 0, 117, 140, 148, 148, 187, 187, 189, 209, 251, 263, 263, 270, 273, 299, 305, 353, 358, 403, 420, 441, 498, 498, 518, 535, 567, 824, 853, 853, 877, 887, 908, 920, 952], "ζ = 1/4*": [58, 80, 100, 124, 131, 155, 169, 190, 191, 193, 206, 244, 254, 265, 275, 282, 291, 295, 327, 343, 434, 436, 449, 476, 489, 511, 547, 564, 825, 847, 856, 880, 893, 914, 920, 948], "ζ = 1/2": [99, 99, 134, 134, 166, 166, 175, 175, 198, 198, 215, 215, 264, 264, 285, 285, 291, 291, 308, 308, 452, 452, 468, 468, 483, 483, 558, 558, 834, 834, 867, 867, 920, 920, 925, 925]}, "(0, 0, ζ)": {"ζ = 0": [0, 0, 0, 117, 140, 148, 148, 187, 187, 189, 189, 209, 251, 263, 263, 299, 299, 305, 358, 388, 403, 420, 420, 498, 498, 518, 567, 576, 824, 824, 853, 853, 877, 887, 920, 1018], "ζ = 1/2*": [78, 78, 127, 127, 138, 163, 167, 167, 184, 220, 220, 222, 246, 246, 266, 292, 314, 314, 318, 334, 423, 430, 430, 452, 485, 485, 568, 610, 829, 829, 852, 852, 874, 876, 919, 1017], "ζ = 1": [58, 58, 120, 120, 170, 170, 193, 193, 205, 205, 210, 210, 265, 265, 268, 268, 282, 282, 289, 289, 416, 416, 473, 473, 510, 510, 562, 562, 822, 822, 860, 860, 872, 872, 973, 973]}}, "density_of_states": {"bin_width_cm-1": 100, "percent_of_modes": [4, 22, 22, 8, 16, 6, 1, 0, 16, 6, 1]}, "mean_frequency_cm-1": 423, "mean_frequency_by_element_cm-1": {"Ce": 163, "Si": 568, "O": 451}, "debye_temperature_of_the_mean_frequency_K": 811, "widest_gap_cm-1": 212, "branch_groups": [{"branches": 20, "range_cm-1": [0, 388], "kinetic_energy_percent": {"O": 61, "Ce": 29}}, {"branches": 6, "range_cm-1": [403, 518], "kinetic_energy_percent": {"O": 79, "Si": 20}}, {"branches": 2, "range_cm-1": [535, 610], "kinetic_energy_percent": {"O": 71, "Si": 28}}, {"branches": 8, "range_cm-1": [822, 1019], "kinetic_energy_percent": {"O": 70, "Si": 30}}], "zero_point_energy_meV_per_atom": 78.6, "vibrational_free_energy_meV_per_atom": {"50 K": 78, "100 K": 77, "200 K": 69, "298 K": 55, "600 K": -24, "1000 K": -182}, "vibrational_entropy_J_per_K_mol_atoms": {"50 K": 0.9, "100 K": 4.0, "200 K": 11.3, "298 K": 17.6, "600 K": 31.8, "1000 K": 43.6}, "isochoric_heat_capacity_J_per_K_mol_atoms": {"50 K": 2.2, "100 K": 7.2, "200 K": 13.9, "298 K": 17.6, "600 K": 22.3, "1000 K": 23.9}, "isochoric_specific_heat_at_298_K_J_per_g_K": 0.456, "mean_on_site_force_constant_N_per_m": {"Ce": 280, "Si": 671, "O": 258}, "rms_displacement_along_one_axis_at_298_K_Å": {"Ce": 0.062, "Si": 0.063, "O": 0.086}, "rms_displacement_along_one_axis_at_0_K_Å": {"Ce": 0.03, "Si": 0.04, "O": 0.058}, "rms_displacement_by_axis_at_298_K_Å": {"Ce": {"c": 0.058, "perpendicular to c": 0.065}, "Si": {"c": 0.054, "perpendicular to c": 0.067}, "O": {"c": 0.074, "perpendicular to c": 0.092}}}, "ground_state": {"method": "r²SCAN", "program": "dft", "energy_above_hull_meV_per_atom": 22, "magnetic_order": "none"}, "notes_on_the_results": {"notes": ["The zone's boundary is listed only where a wave doubles the cell. The softest mode there has 75% of its kinetic energy on Ce and 16% on O, and moves the atoms mostly perpendicular to c. Ce moves furthest."]}, "run_times": {"this_property": ["r²SCAN single point (12 atoms, 6×6×6 k-mesh): 12 s on 4 vCPUs (AMD EPYC).", "r²SCAN single point, 27 runs: from 10 s (12 atoms, 6×6×6 k-mesh) to 23 s (24 atoms, 108 k-points) on 16 vCPUs (AMD EPYC), summing to 7.4 min.", "r²SCAN DFPT permittivity and Born charges with their ground state (12 atoms, 5×5×5 k-mesh, 6×6×6 k-mesh for the field's response in a reduced basis, 12×12×12 k-mesh for the sum of the electric susceptibility): 90 s on 16 vCPUs (AMD EPYC).", "phonopy, phonon spectrum and thermal properties from given force constants (12 atoms): 4 s on 4 vCPUs (Intel Xeon).", "phonopy, phonon density of states from given force constants (12 atoms): 2 s on 4 vCPUs (Intel Xeon).", "phonopy, phonon dispersion from given force constants (12 atoms): 2 s on 4 vCPUs (Intel Xeon).", "Together these used 2.4 vCPU-hours."]}}